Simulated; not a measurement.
{"formula": "ZnNiCrO4", "space_group": "Imma", "property": "band gap", "method": {"name": "HSE06, without phonons or spin–orbit coupling", "program": "dft", "known_error": "In our tests on 44 magnetic insulators of 3d metals, HSE06 missed the measured gap, mostly an edge of absorption, by 0.7 eV on average, and was usually too wide."}, "notes": ["The least direct gap is taken within one spin.", "HSE06's band edges were sought on its k-mesh, at points where the ground state's bands lie at or near their edges, and where its own levels pointed to a narrower gap. So a place that symmetry doesn't fix is usually taken from those bands, and is only rough.", "HSE06 can hold up moments and open a false gap in a compound that is really a metal, as many with one d electron or a mixed valence are.", "Coordinates of k are in the reciprocal axes of the conventional cell.", "The remaining notes are on the crystal's structure and ground state.", "r²SCAN+U can choose the wrong magnetic order, or give one to a crystal that really has none."], "caution": "The crystal's structure or ground state is in some doubt; see the notes after the results.", "values": {"band_gap_eV": 0.16, "gap_type": "indirect", "valence_top_at": "zone-boundary point k = (0, 0, 1)", "conduction_bottom_at": "near k = (0.49, 0.37, 0.48)", "least_direct_gap_eV": 0.51, "least_direct_gap_at": "near k = (0.49, 0.34, 0.5)", "sizes_of_the_largest_moments_within_atomic_spheres_μB": {"Cr": 2.32, "Ni": 1.2, "O": 0.1}}, "structure": {"cell": {"a": 5.811, "b": 5.845, "c": 8.36}, "sites": [["Zn", "4e", 0, 0.25, 0.6308], ["Ni", "4c", 0.25, 0.25, 0.25], ["Cr", "4a", 0, 0, 0], ["O", "8h", 0, 0.022, 0.2314], ["O", "8i", 0.2249, 0.25, 0.0021]], "relaxed_in": "r²SCAN+U (U = 2.4 eV on Ni and 1 eV on Cr)", "starting_structure": "a calculated one from the Alexandria database"}, "ground_state": {"method": "r²SCAN+U", "program": "dft", "energy_above_hull_meV_per_atom": 10, "band_gap_eV": 0.0, "magnetic_order": "ferromagnetic"}, "notes_on_the_results": {"notes": ["Both edges belong to the majority spin.", "The remaining notes are on the crystal's structure and ground state.", "The crystal comes out as a metal with its U, which suits insulators: a U favours moments, and an order of charges or orbitals that would open a gap can be missed."]}, "run_times": {"this_property": ["HSE06 single point with band energies, 7 runs (14 atoms, 5×5×5 k-mesh, spin-polarised): from 42 s (bands at 14 k-points) to 2.4 min (bands at 15 k-points) on 16 vCPUs, summing to 12 min.", "PBEsol+U single point, 6 runs (14 atoms, 16 k-points, spin-polarised): 10 to 16 s each on 4 vCPUs (Intel Xeon), summing to 83 s.", "PBEsol+U search for the lowest filling of the orbitals (14 atoms, 16 k-points, spin-polarised, light settings): 29 s on 4 vCPUs (Intel Xeon).", "Together these used 3.3 vCPU-hours."]}}